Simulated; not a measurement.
{"material": "amorphous SiO₂/largely crystalline HfO₂ with an oxide layer of 75% Dy and 25% Nb", "family": "dipole layers between amorphous silica and largely crystalline hafnia", "design": {"dopant": "Dy", "codopant": "Nb", "share": 25}, "added_cations_1e14_per_cm2": {"Dy": 5.44, "Nb": 1.81}, "method": "Learned potentials made this structure. NEP89 quenched the two films, and PET-MAD relaxed them, and then, with every mass set to 25 u, melted the middle of the stack at 5000 K, held it at 3200 K for 4.5 ps, cooled it to 1400 K in 9 ps and then to 100 K, and relaxed it. r²SCAN in our DFT code at 500 eV (PAW, Γ point, dipole correction) then relaxed it for up to 12 steps, towards 0.12 eV/Å. Atoms tagged 0 stayed where the potentials put them, and those tagged 2 moved as one body. The undoped stacks' and crystalline oxides' values were calculated beforehand in our DFT code, with the same PAW files. A threshold shift is the vacuum step of a blank, which is the same stack with a layer of HfO₂, less this stack's. The learned potential is poor for open 4f shells, so it melted Y in place of Dy, and only the DFT relaxation tells the two apart. There Dy is trivalent, with its 4f electrons held in the core, so their levels are left out of the gap.", "check_against_measurements": "This method missed its check: for six elements, differences between mean shifts were 0.32 V off, where 0.25 was allowed and predicting no change gives 0.44. That supports a large change's direction, and not its size. The other quantities are unchecked. Measured with Dy alone, in other stacks: about −0.25 V from a 1 nm cap, of which an unknown share reached the interface (Van Elshocht et al., Journal of Vacuum Science and Technology B 27, 209, 2009). No measured shift was compared for Nb.", "limits": "There is no silicon channel, gate metal or fixed charge, and the layer was put at the interface by hand. The potentials have no explicit long-range electrostatics. PET-MAD's energies favour large dipoles more than r²SCAN's do, so it probably exaggerates differences between layers. The slab's free faces can set its gap. The melt's height is fixed by an assumed volume for each oxide, which the added thickness mostly repeats.", "note": "This is one small glass. Its step scatters from glass to glass by 0.6 to 1.2 V, depending on the layer, so only the mean of many is a prediction. A state's shares are as our DFT code divides it among the atoms, and another division would give other shares.", "caution": "Some of these results are doubtful; see the notes after them.", "zero_of_the_shifts": "The blank only adds HfO₂ to HfO₂, which should shift nothing, yet its vacuum step lies 0.26 ± 0.05 V from that of the stack with no layer, for an unknown cause. So the zero of these shifts is unsure by about that much, and those from the blank were mostly more negative than the measured ones.", "threshold_shift_of_all_cells_V": {"mean": -0.32, "standard_error": 0.066, "cells": 128, "mean_from_the_stack_with_no_layer": -0.056}, "r2SCAN": {"vacuum_step_hafnia_less_silica_eV": -0.912, "slab_gap_eV": 3.109, "highest_filled_state_shares": {"O": 0.95, "Si": 0.0, "Hf": 0.05, "Dy": 0.0, "Nb": 0.0}, "lowest_empty_state_shares": {"O": 0.32, "Si": 0.02, "Hf": 0.04, "Dy": 0.01, "Nb": 0.61}, "threshold_shift_V": -0.676, "largest_force_left_eV_per_angstrom": 0.101, "dopants": {"Dy": {"effective_coordination_number": 5.69, "oxygen_bond_angstrom": 2.298, "share_of_its_oxygens_on_Si": 0.46, "share_of_its_oxygens_on_Hf": 0.42}, "Nb": {"effective_coordination_number": 4.12, "oxygen_bond_angstrom": 1.867, "share_of_its_oxygens_on_Si": 0.44, "share_of_its_oxygens_on_Hf": 0.22}}, "Si_O_Si_bridges": 43, "oxygens_on_one_Si": 11, "O_O_bonds": 0}, "structure_from_the_learned_potentials": {"cell_angstrom": [10.5, 10.5, 29.0], "elements": "O Si O O Si O O O O O O O Si Si O O Si Si O O Si O O O O O O Si Si O Si Si O Si Si Si O Si O O O Si Si O O O O O Si Si O O Si Si O O O O O O Si O O O O Si O O O O Si O O O O Hf O O Hf O O O O O O O Hf O O O O O O Hf O O O O Hf O O O Hf Hf O O Hf Hf O O O O O O O O Hf O Hf O Hf Hf O Hf O Hf O Hf O Hf Hf O Hf O O Hf O Hf Hf O O Hf O Hf O O O Dy Dy Dy Nb Dy Dy O O O O O O O Dy Nb O O O O", "tags": "1110101000100111000001001001111110110001010111110001001000010100101100101222221122111122212121221122121111222111111212221222212121112121222112111111111111111111111111", "positions_angstrom": [[4.713, 5.277, 9.813], [1.942, 8.106, 11.722], [9.583, 2.1, 11.354], [10.174, 3.996, 5.026], [4.12, 1.509, 10.399], [6.128, 1.006, 5.504], [5.63, 1.709, 9.9], [4.032, 7.667, 8.127], [0.287, 7.834, 7.342], [8.171, 8.088, 7.691], [3.928, 10.388, 10.149], [9.475, 1.37, 5.417], [5.433, 10.312, 6.398], [3.46, 4.356, 9.347], [9.837, 8.477, 9.676], [8.852, 10.044, 11.523], [9.619, 8.668, 8.091], [2.504, 10.096, 6.659], [2.319, 4.42, 5.404], [2.261, 8.677, 5.857], [0.765, 8.012, 5.797], [6.818, 6.826, 9.769], [1.303, 0.606, 6.286], [10.314, 9.224, 5.186], [8.61, 7.434, 11.789], [5.412, 8.695, 6.08], [7.575, 3.194, 5.328], [1.757, 5.054, 11.698], [3.059, 9.972, 13.915], [3.318, 2.771, 9.819], [7.984, 7.205, 13.282], [8.369, 1.039, 11.108], [10.191, 4.003, 9.568], [4.936, 7.294, 6.823], [5.378, 6.606, 10.549], [9.643, 3.732, 11.053], [6.409, 2.52, 7.63], [6.594, 1.3, 8.691], [6.242, 6.45, 7.27], [8.191, 4.264, 11.383], [8.523, 5.543, 8.25], [9.547, 8.628, 11.235], [10.264, 0.127, 6.07], [7.976, 1.034, 9.508], [2.192, 5.008, 10.147], [3.002, 9.069, 12.521], [7.282, 5.8, 13.744], [4.68, 10.075, 14.061], [9.132, 2.937, 5.734], [0.816, 5.0, 5.658], [6.099, 10.469, 7.881], [2.236, 8.203, 10.161], [6.217, 2.586, 6.005], [9.75, 4.507, 8.123], [2.719, 4.101, 12.636], [9.269, 3.171, 7.338], [0.504, 5.069, 7.256], [4.152, 6.164, 5.946], [0.719, 6.55, 5.094], [6.899, 8.503, 13.454], [3.755, 4.588, 6.177], [5.267, 6.323, 12.134], [2.544, 9.824, 8.252], [3.454, 4.271, 7.741], [0.445, 8.678, 12.108], [7.463, 6.754, 8.263], [4.76, 8.179, 10.421], [7.101, 1.26, 12.101], [3.888, 0.28, 6.257], [4.923, 3.544, 5.678], [3.487, 8.846, 9.282], [9.679, 10.195, 7.533], [1.594, 0.942, 19.579], [2.776, 2.44, 21.954], [0.051, 2.431, 22.149], [4.181, 7.681, 22.444], [2.809, 0.683, 23.905], [8.06, 0.683, 23.906], [9.912, 3.961, 18.357], [3.659, 9.622, 17.976], [0.044, 5.928, 22.153], [8.054, 4.182, 23.92], [3.87, 5.202, 17.919], [6.393, 4.766, 19.274], [5.998, 10.081, 16.561], [3.835, 4.178, 20.392], [9.427, 4.178, 22.445], [2.804, 4.18, 23.915], [0.37, 0.676, 23.964], [1.619, 6.506, 18.429], [2.768, 5.926, 21.957], [8.274, 3.214, 14.785], [8.018, 5.926, 21.959], [7.811, 5.962, 19.887], [8.027, 2.442, 21.959], [0.051, 9.426, 22.146], [0.441, 8.1, 16.6], [1.029, 9.066, 19.184], [1.518, 2.431, 23.537], [8.057, 7.679, 23.91], [8.949, 0.258, 15.496], [5.616, 7.686, 23.974], [5.688, 3.958, 17.674], [10.344, 0.323, 18.834], [3.708, 7.701, 20.198], [6.322, 2.035, 17.009], [4.18, 4.182, 22.444], [6.769, 2.434, 23.541], [5.297, 9.43, 22.153], [9.326, 4.395, 20.21], [6.554, 0.179, 19.306], [9.313, 7.616, 20.311], [6.741, 7.635, 19.74], [1.561, 3.71, 18.743], [2.105, 9.228, 14.964], [0.366, 7.679, 23.969], [2.186, 4.536, 16.735], [5.62, 0.682, 23.967], [9.432, 7.677, 22.442], [5.613, 4.182, 23.973], [7.777, 9.282, 19.893], [4.186, 0.684, 22.441], [2.805, 7.679, 23.912], [6.764, 5.931, 23.545], [5.302, 2.435, 22.152], [5.162, 0.617, 18.09], [5.294, 5.934, 22.158], [2.832, 9.576, 19.821], [2.775, 9.429, 21.956], [3.076, 5.887, 19.677], [10.306, 7.599, 18.43], [0.21, 4.654, 16.585], [1.517, 9.426, 23.537], [2.435, 0.969, 13.788], [8.027, 9.429, 21.957], [2.884, 2.483, 19.787], [0.363, 4.178, 23.971], [9.437, 0.678, 22.439], [6.767, 9.431, 23.539], [4.04, 0.703, 20.223], [9.234, 0.476, 20.34], [1.513, 5.926, 23.541], [4.674, 7.695, 15.415], [8.228, 1.949, 16.294], [4.193, 1.537, 12.02], [9.223, 7.356, 14.311], [0.292, 4.45, 11.977], [4.804, 5.755, 14.282], [2.691, 7.87, 16.599], [7.146, 3.401, 12.99], [3.38, 2.668, 13.644], [10.249, 9.166, 14.91], [8.267, 5.472, 15.858], [1.967, 6.569, 12.255], [7.366, 7.613, 16.156], [2.751, 5.955, 15.497], [9.068, 9.299, 18.267], [5.076, 3.426, 13.817], [2.837, 3.166, 15.373], [9.815, 1.938, 17.732], [5.416, 9.887, 12.01], [6.207, 8.729, 15.381], [4.171, 2.46, 18.214], [8.115, 3.798, 17.378], [6.01, 5.014, 16.034], [9.02, 6.042, 18.142]]}, "structure_after_r2SCAN": {"cell_angstrom": [10.5, 10.5, 29.0], "elements": "O Si O O Si O O O O O O O Si Si O O Si Si O O Si O O O O O O Si Si O Si Si O Si Si Si O Si O O O Si Si O O O O O Si Si O O Si Si O O O O O O Si O O O O Si O O O O Si O O O O Hf O O Hf O O O O O O O Hf O O O O O O Hf O O O O Hf O O O Hf Hf O O Hf Hf O O O O O O O O Hf O Hf O Hf Hf O Hf O Hf O Hf O Hf Hf O Hf O O Hf O Hf Hf O O Hf O Hf O O O Dy Dy Dy Nb Dy Dy O O O O O O O Dy Nb O O O O", "tags": "1110101000100111000001001001111110110001010111110001001000010100101100101222221122111122212121221122121111222111111212221222212121112121222112111111111111111111111111", "positions_angstrom": [[4.666, 5.303, 9.816], [1.971, 8.082, 11.718], [9.58, 2.096, 11.362], [10.174, 3.996, 5.026], [4.122, 1.5, 10.387], [6.128, 1.006, 5.504], [5.632, 1.713, 9.892], [4.032, 7.667, 8.127], [0.287, 7.834, 7.342], [8.171, 8.088, 7.691], [3.926, 10.388, 10.13], [9.475, 1.37, 5.417], [5.433, 10.312, 6.398], [3.43, 4.362, 9.349], [9.901, 8.493, 9.658], [8.882, 10.026, 11.497], [9.619, 8.668, 8.091], [2.504, 10.096, 6.659], [2.319, 4.42, 5.404], [2.261, 8.677, 5.857], [0.765, 8.012, 5.797], [6.804, 6.83, 9.755], [1.303, 0.606, 6.286], [10.314, 9.224, 5.186], [8.651, 7.396, 11.678], [5.412, 8.695, 6.08], [7.575, 3.194, 5.328], [1.671, 5.042, 11.665], [3.125, 9.965, 13.901], [3.323, 2.778, 9.83], [8.039, 7.097, 13.166], [8.383, 1.018, 11.098], [10.196, 3.96, 9.545], [4.936, 7.294, 6.823], [5.363, 6.624, 10.535], [9.584, 3.721, 11.009], [6.409, 2.52, 7.63], [6.594, 1.3, 8.691], [6.242, 6.45, 7.27], [8.089, 4.178, 11.235], [8.523, 5.543, 8.25], [9.583, 8.619, 11.208], [10.264, 0.127, 6.07], [7.978, 1.02, 9.5], [2.132, 4.992, 10.117], [3.032, 9.029, 12.527], [7.344, 5.686, 13.588], [4.743, 10.064, 14.034], [9.132, 2.937, 5.734], [0.816, 5.0, 5.658], [6.099, 10.469, 7.881], [2.253, 8.194, 10.159], [6.217, 2.586, 6.005], [9.75, 4.507, 8.123], [2.57, 4.004, 12.565], [9.269, 3.171, 7.338], [0.504, 5.069, 7.256], [4.152, 6.164, 5.946], [0.719, 6.55, 5.094], [6.985, 8.408, 13.399], [3.755, 4.588, 6.177], [5.258, 6.361, 12.115], [2.544, 9.824, 8.252], [3.454, 4.271, 7.741], [0.47, 8.667, 12.115], [7.463, 6.754, 8.263], [4.776, 8.206, 10.396], [7.104, 1.201, 12.08], [3.888, 0.28, 6.257], [4.923, 3.544, 5.678], [3.497, 8.852, 9.28], [9.679, 10.195, 7.533], [1.803, 0.758, 19.448], [3.006, 2.322, 21.738], [0.28, 2.314, 21.933], [4.41, 7.563, 22.228], [3.038, 0.565, 23.689], [8.29, 0.565, 23.69], [10.053, 3.796, 18.168], [3.965, 9.54, 17.801], [0.274, 5.81, 21.938], [8.284, 4.064, 23.704], [4.056, 5.066, 17.737], [6.566, 4.673, 19.111], [6.395, 9.998, 16.488], [4.019, 4.047, 20.185], [9.657, 4.06, 22.229], [3.034, 4.062, 23.699], [0.6, 0.559, 23.748], [1.791, 6.285, 18.243], [2.998, 5.808, 21.741], [8.406, 3.099, 14.624], [8.248, 5.808, 21.743], [7.996, 5.856, 19.685], [8.257, 2.324, 21.743], [0.281, 9.308, 21.93], [0.526, 7.777, 16.323], [1.397, 8.928, 18.609], [1.748, 2.313, 23.321], [8.287, 7.561, 23.694], [9.12, 0.113, 15.314], [5.846, 7.568, 23.758], [5.882, 3.842, 17.498], [10.597, 0.181, 18.563], [3.905, 7.592, 19.974], [6.467, 1.937, 16.764], [4.41, 4.064, 22.228], [6.999, 2.316, 23.326], [5.527, 9.313, 21.937], [9.528, 4.286, 20.014], [6.825, 0.133, 19.177], [9.577, 7.513, 20.094], [6.982, 7.556, 19.53], [1.711, 3.515, 18.528], [2.194, 9.238, 14.982], [0.596, 7.562, 23.753], [2.283, 4.519, 16.618], [5.85, 0.564, 23.751], [9.662, 7.559, 22.226], [5.843, 4.064, 23.757], [8.03, 9.195, 19.682], [4.416, 0.566, 22.225], [3.035, 7.561, 23.696], [6.994, 5.813, 23.329], [5.531, 2.317, 21.936], [5.419, 0.527, 17.949], [5.524, 5.816, 21.942], [3.061, 9.485, 19.604], [3.005, 9.312, 21.74], [3.304, 5.77, 19.487], [10.481, 7.433, 18.198], [0.305, 4.539, 16.402], [1.747, 9.309, 23.321], [2.467, 0.938, 13.736], [8.257, 9.312, 21.741], [3.07, 2.356, 19.582], [0.593, 4.06, 23.755], [9.667, 0.56, 22.223], [6.997, 9.313, 23.323], [4.272, 0.591, 20.014], [9.533, 0.316, 20.108], [1.743, 5.808, 23.325], [4.792, 7.67, 15.42], [8.384, 1.799, 16.104], [4.232, 1.491, 12.005], [9.306, 7.189, 14.162], [0.159, 4.548, 11.938], [4.9, 5.742, 14.253], [2.8, 7.84, 16.551], [7.134, 3.368, 12.938], [3.369, 2.654, 13.57], [10.378, 8.991, 14.723], [8.469, 5.334, 15.686], [1.958, 6.542, 12.233], [7.497, 7.421, 16.042], [2.885, 5.928, 15.386], [9.307, 9.164, 18.046], [5.043, 3.475, 13.656], [2.926, 3.092, 15.325], [9.991, 1.784, 17.522], [5.462, 9.898, 11.986], [6.379, 8.61, 15.336], [4.389, 2.344, 18.057], [8.251, 3.635, 17.224], [6.188, 4.891, 15.864], [9.168, 5.897, 17.941]]}, "notes_on_the_results": {"known_limit": "Where our DFT code holds a lanthanide's 4f shell in the core, it uses pslibrary's PAW files with an added f projector. That projector was set by agreement with VASP, so a repeat in VASP isn't wholly independent. "}, "run_times": ["melt and quench of 2 cells with the learned potential PET-MAD, 64 runs (166 atoms): 2,020 to 5,031 s each on 4 vCPUs (AMD EPYC, Intel Xeon).", "r²SCAN relaxation in our DFT code, 128 runs (166 atoms): 117 to 952 s each on 16 vCPUs (AMD EPYC, Intel Xeon).", "HSE06 single point in our DFT code, 4 runs (166 atoms): 514 to 1,185 s each on 16 vCPUs (AMD EPYC, Intel Xeon)."]}